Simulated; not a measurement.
{"formula": "Li4Cr3V3W2O16", "space_group": "P1", "property": "orbital make-up of the electronic states", "method": {"name": "r²SCAN+U (U = 1 eV on Cr, 1 eV on V and 3 eV on W), with Löwdin's projections of the states", "program": "our DFT code", "known_error": "In our tests on eleven compounds of Cr to Ni, VASP's U, which acts on other orbitals than our DFT code's, gave the d states 1 to 9 points more of the valence edge, in one made the lowest empty state another band's, and moved the d states' centre up by up to 0.4 eV and the anion's p down by up to 0.6 in the five where those were compared, while another choice of orbitals often changes a share by 10 to 60% of itself."}, "notes": ["Our DFT code projects the states on free atoms' orbitals, made orthogonal by Löwdin's method, and our own script averages over energy, so counts and shares are approximate.", "A shell's centre is the mean energy of the middle 80% of its filled states, over all its element's atoms, and its marks are the means around their 10% and 90% points. Its count includes its share of the bonds, so a formally empty shell has one too.", "What a shell has below the lowest energy that is counted, as in the 2s bands of N, O and F, is left out, so its count can be short.", "Energies are from the valence-band top, and states are counted down to −12 eV. A shell may have gaps between its marks, so its centre is a mean and needn't be a level. Weight in a distant band can pull a mark far out, and the centre too.", "The U lowers the filled states of the shell that it acts on and raises the empty ones, so these figures depend on its size.", "The shares of the highest filled and the lowest empty state are means over any states that are degenerate with them. Those within 0.3 eV can differ, since a flatter band nearby can outweigh that state.", "The rest of the states lies in shells that aren't named, such as most elements' outer s, or in no orbital, as between the atoms. Most metals' empty p shells aren't projected on, so their neighbours' counts and shares take in part of that weight.", "These states are calculated without spin–orbit coupling, which would split W 5d.", "The remaining notes are on the crystal's structure and ground state.", "The gap in r²SCAN+U may be too narrow, but a U on Mo or W can also open a gap in a crystal that is really a metal.", "The magnetic orders were compared without spin–orbit coupling, which is strong on W, and can change which is lowest.", "r²SCAN+U can choose the wrong magnetic order, or give one to a crystal that really has none.", "With a U, an order of the d orbitals can distort a crystal far more than it really does."], "caution": "The crystal's structure or ground state is in some doubt; see the notes after the results.", "values": {"filled_shells": {"Cr 3d": {"electrons_per_atom": 4.1, "centre_eV": -3.21, "lower_mark_eV": -6.4, "upper_mark_eV": -1.2}, "V 3d": {"electrons_per_atom": 3.1, "centre_eV": -2.52, "lower_mark_eV": -6.2, "upper_mark_eV": -0.2}, "W 5d": {"electrons_per_atom": 3.2, "centre_eV": -5.4, "lower_mark_eV": -7.2, "upper_mark_eV": -0.7}, "O 2p": {"electrons_per_atom": 5.0, "centre_eV": -4.64, "lower_mark_eV": -6.8, "upper_mark_eV": -2.8}}, "shares_within_0.3_eV_of_the_valence_band_top_percent": {"V 3d": 64, "O 2p": 24, "W 5d": 8, "Cr 3d": 2, "the rest": 2}, "shares_within_0.3_eV_of_the_conduction_band_bottom_percent": {"V 3d": 53, "W 5d": 24, "O 2p": 13, "Cr 3d": 7, "the rest": 3}, "shares_of_the_highest_filled_state_percent": {"V 3d": 59, "O 2p": 29, "W 5d": 10, "the rest": 2}, "shares_of_the_lowest_empty_state_percent": {"V 3d": 69, "W 5d": 11, "Cr 3d": 9, "O 2p": 9, "the rest": 2}, "other_spins_edge_below_the_valence_band_top_eV": 0.42, "other_spins_edge_above_the_conduction_band_bottom_eV": 0.25, "top_and_bottom_have_opposite_spins": false}, "structure": {"cell": {"a": 5.843, "b": 5.867, "c": 9.58, "alpha": 90.19, "beta": 90.2, "gamma": 119.74}, "sites": [["Li", "1a", 0, 0, 0], ["Li", "1a", 0.0056, 0.0031, 0.5002], ["Li", "1a", 0.3334, 0.6705, 0.5913], ["Li", "1a", 0.6653, 0.3353, 0.0881], ["Cr", "1a", 0.1694, 0.8305, 0.2772], ["Cr", "1a", 0.3405, 0.1736, 0.7779], ["Cr", "1a", 0.8265, 0.6611, 0.7781], ["V", "1a", 0.1707, 0.3482, 0.2778], ["V", "1a", 0.6634, 0.8355, 0.2792], ["V", "1a", 0.8268, 0.1661, 0.7782], ["W", "1a", 0.3312, 0.6683, 0.0032], ["W", "1a", 0.6684, 0.3368, 0.5055], ["O", "1a", 0.0011, 0.9991, 0.6843], ["O", "1a", 0.0029, 0.0069, 0.1845], ["O", "1a", 0.0353, 0.5315, 0.1471], ["O", "1a", 0.1681, 0.3297, 0.8977], ["O", "1a", 0.1746, 0.8305, 0.8969], ["O", "1a", 0.3376, 0.6721, 0.3869], ["O", "1a", 0.3498, 0.1753, 0.4013], ["O", "1a", 0.4729, 0.5197, 0.1431], ["O", "1a", 0.4818, 0.9647, 0.1505], ["O", "1a", 0.5158, 0.4825, 0.6545], ["O", "1a", 0.5219, 0.0391, 0.6499], ["O", "1a", 0.6685, 0.8252, 0.8996], ["O", "1a", 0.6695, 0.3355, 0.8852], ["O", "1a", 0.8389, 0.6721, 0.3953], ["O", "1a", 0.8477, 0.1792, 0.4001], ["O", "1a", 0.9569, 0.4862, 0.6434]], "relaxed_in": "r²SCAN+U (U = 1 eV on Cr, 1 eV on V and 3 eV on W)", "starting_structure": "a calculated one from the Materials Project"}, "ground_state": {"method": "r²SCAN+U", "program": "our DFT code", "energy_above_hull_meV_per_atom": 25, "magnetic_order": "ferrimagnetic", "kind_of_order_is_decided_in_this_method": false}, "notes_on_the_results": {"notes": ["The remaining notes are on the crystal's structure and ground state.", "The crystal's relaxation began in space group Cm with 28 atoms in the primitive cell, and didn't keep that symmetry.", "The lowest calculated mixture of competing phases rests on the fitted energy of W, with which that metal's compounds are usually off by 0.1 eV for each of its atoms, and seldom by over 0.3. Alloys and other metal-rich compounds of W are left out in r²SCAN+U, and one of them might lower the mixture.", "The magnetic order is undecided, since the order that was lowest in rougher runs has no final run on this structure.", "The pattern of the opposed spins is in doubt, since the order that was lowest in rougher runs seems to lack a change of structure by which the ground state gained.", "The electrons with a U may settle in several states, and this is the lowest that a search found in this cell."]}, "run_times": {"this_property": ["Our DFT code, r²SCAN+U single point with density of states (28 atoms, 75 k-points, 726-point k-mesh for the density of states, spin-polarised): 5.9 min on 16 vCPUs (AMD EPYC)."]}}